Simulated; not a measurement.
{"formula": "Sm2USe5", "space_group": "Pnma", "property": "electric field gradients and quadrupole couplings", "method": {"name": "r²SCAN+rVV10", "program": "our DFT code", "known_error": "In our tests on 74 crystals, none a known magnet or with a U, 83 quadrupole couplings lay typically 10% from the measured ones, but small ones can be far off, and in four salts with nearly degenerate d orbitals Fe's Mössbauer splittings were mostly 1.6 to 3 times too large."}, "notes": ["The gradients are for atoms at rest. Vzz is the tensor's principal value of largest size. A site's number counts its element's sites in the structure's order.", "Spin–orbit coupling is left out, which can move the gradients at and beside U. In our tests it moved some heavy elements' by next to nothing, and Bi's in Bi₂Se₃ by over half.", "The gradients are those of the magnetic state, whose order, uneven filling of the orbitals or slight distortion can give a site a gradient or an asymmetry that the structure's symmetry forbids. Where it makes a site's atoms differ, the largest is given.", "The remaining notes are on the crystal's structure and ground state.", "Sm is calculated as trivalent, with its 4f electrons held in the core, so their moment and levels are left out. Its PAW file is pslibrary's, regenerated with an added f projector that was set by agreement with VASP.", "Sm's empty 4f level may really lie below the conduction band, and narrow the gap.", "A partly filled 5f shell has several states in r²SCAN, and a calculation can end in one that is up to 0.1 eV per atom above the lowest, with another gap and another ranking of the magnetic orders.", "The ground state's moments on uranium are the spins alone, without the orbital moments that spin–orbit coupling brings. The real moments on uranium, and their order, may be quite different, or they may vanish.", "r²SCAN puts the filled 5f levels of uranium too high and the empty ones too low, so the real gap may be much wider than r²SCAN's.", "r²SCAN+rVV10 can choose the wrong magnetic order, or give one to a crystal that really has none."], "caution": "The crystal's structure or ground state is in some doubt; see the notes after the results.", "values": {"sites": {"Sm": {"Vzz_1e21_V_per_m2": null}, "U": {"Vzz_1e21_V_per_m2": null}, "Se1": {"Vzz_1e21_V_per_m2": 5.35, "asymmetry": 0.69, "Vzz_axis": "along b"}, "Se2": {"Vzz_1e21_V_per_m2": -5.86, "asymmetry": 0.13, "Vzz_axis": "at 24° to its shortest bond (to U)"}, "Se3": {"Vzz_1e21_V_per_m2": -6.72, "asymmetry": 0.36, "Vzz_axis": "towards a neighbouring U"}, "Se4": {"Vzz_1e21_V_per_m2": -6.16, "asymmetry": 0.3, "Vzz_axis": "at 12° to its shortest bond (to U)"}}}, "structure": {"cell": {"a": 12.286, "b": 8.355, "c": 7.798}, "sites": [["Sm", "8d", 0.1788, 0.0019, 0.0188], ["U", "4c", 0.4893, 0.25, 0.0783], ["Se", "4c", 0.2165, 0.25, 0.2991], ["Se", "4c", 0.3166, 0.25, 0.8258], ["Se", "4c", 0.5, 0.25, 0.4613], ["Se", "8d", 0.0981, 0.0455, 0.6631]], "relaxed_in": "r²SCAN+rVV10", "starting_structure": "a calculated one from the Materials Project"}, "ground_state": {"method": "r²SCAN+rVV10", "program": "our DFT code", "energy_above_hull_meV_per_atom": 0, "magnetic_order_without_4f_moments": "antiferromagnetic", "kind_of_order_is_decided_in_this_method": false}, "notes_on_the_results": {"notes": ["In 10²¹ V/m², Vzz comes out as +6.85 (asymmetry 0.70) at Sm. That isn't given as a value, since the 4f electrons are frozen as a round shell, which leaves out their own gradient.", "In 10²¹ V/m², Vzz comes out as +13.5 (asymmetry 0.71) at U. That isn't given as a value, since the f shell may be partly filled, and this calculation can't be relied on for which of its orbitals are filled.", "By Löwdin's projections, Se2's p orbital along the axis of Vzz holds 1.55 electrons, and the two across it 1.55 each on average; Se3's p orbital along the axis of Vzz holds 1.58 electrons, and the two across it 1.54 each on average; Se4's p orbital along the axis of Vzz holds 1.50 electrons, and the two across it 1.50 each on average. These counts move charge from anions to cations, so they compare only between sites with like neighbours, and to about 0.03 electron. In our tests an imbalance of under 0.2 electron followed the gradient poorly.", "The remaining notes are on the crystal's structure and ground state.", "The magnetic order is undecided, since the lowest states are too close to rank with confidence.", "The gap depends on the order: in r²SCAN+rVV10 and on the same k-points, another state, with a net moment of 2.0 μB per formula unit, has a gap that is 0.09 eV narrower.", "A further run in VASP shows that spin–orbit coupling may open, close or invert a gap in the ground state."]}, "run_times": {"this_property": ["Our DFT code, r²SCAN+rVV10 single point with electric field gradients (32 atoms, 75 k-points, spin-polarised): 3.9 min on 16 vCPUs (AMD EPYC).", "Our DFT code, r²SCAN+rVV10 single point (32 atoms, 75 k-points, spin-polarised): 7.0 min on 16 vCPUs (AMD EPYC).", "Together these used 2.9 vCPU-hours."]}}